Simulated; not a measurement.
{"formula": "YCo6Sn6", "space_group": "Immm", "property": "magnetic ground state among collinear orders", "method": {"name": "r²SCAN", "program": "dft", "known_error": "On metals of V to Ni other than oxides and halides in our tests, it told rightly whether a magnet has a net moment or is an antiferromagnet in 82 of 96, made strong magnets' net moments 14% too large on average, and gave moments to 13 of 22 that have no magnetic order. Its competing phases and elements may have used any of our builds. Put on one zero, their energies agreed within 0.13 meV per atom in nine of ten, but about one magnetic run in fifty ended in another state."}, "notes": ["The moments are spins alone, and a site's is that within a sphere whose radius is about 0.4 of its atom's shortest bond.", "A label such as Co1 counts that element's sites, in the structure's order.", "The values with spin–orbit coupling rest on a further run, with no atom moved and the spins started along c. All the others leave it out.", "r²SCAN puts the magnetic metals Cr, Fe and Co too low in energy beside many of their compounds, so one that has been made can seem unstable, most of all where that element is among its competing phases. r²SCAN puts grey tin, the reference for Sn, about 0.1 eV per atom too far below white tin, the metal (against the real difference in Mehl et al., arXiv:2010.07168). So a metal's formation energy can be about 0.1 eV too high for each Sn atom, as our fit to measured intermetallics also finds, with a wide scatter. That changes its energy above the hull only where elemental Sn is a competing phase.", "Plain r²SCAN's moments in the antiferromagnetic metals that we tested were about right where the measured ones are large, but 1 to 2 μB too high where those are about 2 μB or less. Plain r²SCAN also gives moments, small or large, to many metals that have no magnetic order."], "caution": "Some of these results are doubtful; see the notes after them.", "values": {"magnetic_order": "antiferromagnetic", "kind_of_order_is_decided_in_this_method": true, "net_moment_μB_per_formula_unit": 0.0, "site_moments_μB": {"Co1": [1.41, -1.41], "Co2": [1.45, -1.45]}, "with_spin_orbit": {"sizes_of_spin_moments_μB": {"Co": 1.43}}, "without_it_on_the_same_k_points": {"sizes_of_spin_moments_μB": {"Co": 1.43}}, "list_of_orders": [{"order": "the ground state's order (spins opposed in none of the Co1–Co2 pairs at 2.69 Å, all of the Co1–Co1 pairs at 4.30 Å and all of the Co2–Co2 pairs at 4.33 Å)", "energy_meV_per_magnetic_atom": -21}, {"order": "spins opposed in all of the Co1–Co2 pairs at 2.69 Å, all of the Co1–Co1 pairs at 4.30 Å and all of the Co2–Co2 pairs at 4.33 Å", "energy_meV_per_magnetic_atom": -4.7}, {"order": "parallel spins", "energy_meV_per_magnetic_atom": 0}]}, "structure": {"cell": {"a": 5.405, "b": 8.668, "c": 9.308}, "sites": [["Y", "2a", 0, 0, 0], ["Co", "4h", 0, 0.2489, 0.5], ["Co", "8k", 0.25, 0.25, 0.25], ["Sn", "4g", 0, 0.3371, 0], ["Sn", "4i", 0, 0, 0.3364], ["Sn", "4j", 0.5, 0, 0.1678]], "relaxed_in": "r²SCAN", "starting_structure": "a calculated one from the Alexandria database"}, "ground_state": {"method": "r²SCAN", "program": "dft", "energy_above_hull_meV_per_atom": 105}, "notes_on_the_results": {"notes": ["By their coarse meshes of k-points, the list's energies can be several meV off.", "Spins are parallel out to 2.70 Å, and opposed in all of the Co1–Co1 pairs at 4.32 Å and in all of the Co2–Co2 pairs at 4.33 Å. The spins form alternating (010) layers, 4.3 Å apart.", "This is the lowest state found from 18 collinear starts. The list's distances and energies, per Co, are from rougher runs with fewer k-points, on the structure relaxed from parallel spins. With the two compared states relaxed and with the full k-points, this state lies 20 meV per Co below parallel spins. The list leaves out further states, from +2.1 up."]}}